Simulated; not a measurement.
{"formula": "Ca2Zn3Ga4Ge", "space_group": "P-4m2", "property": "plasma frequency and Fermi velocity", "method": {"name": "r²SCAN", "program": "The DFT code and BoltzTraP2 26.3.1", "known_error": "In our tests on 28 metals, its plasma frequencies missed the measured ones by 13% in the median and were mostly too high, most of all in the magnets Fe and FeSn, at 1.7 and 2.6 times the measured."}, "notes": ["BoltzTraP2 interpolated the bands from 1768 irreducible k-points. The sums over the Fermi surface are at 300 K, without spin–orbit coupling. The plasma frequency is Drude's, unscreened. All electrons are taken to have one mean free path λ, which isn't calculated. Correlations that make electrons heavier are left out."], "structure": {"cell": {"a": 4.161, "c": 10.999}, "sites": [["Ca", "2g", 0, 0.5, 0.257], ["Zn", "1a", 0, 0, 0], ["Zn", "2g", 0, 0.5, 0.6358], ["Ga", "1c", 0.5, 0.5, 0.5], ["Ga", "1d", 0, 0, 0.5], ["Ga", "2g", 0, 0.5, 0.8579], ["Ge", "1b", 0.5, 0.5, 0]], "relaxed_in": "r²SCAN", "starting_structure": "a calculated one from the Alexandria database"}, "values": {"plasma_frequency_eV": 5.0, "rms_fermi_velocity_1e5_m_per_s": 9.33, "resistivity_times_mean_free_path_1e-16_ohm_m2": 19.6, "lowest_plasma_frequency_eV": 1.8, "highest_plasma_frequency_eV": 5.99, "resistivity_times_mean_free_path_along_best_axis_1e-16_ohm_m2": 13.9, "resistivity_times_mean_free_path_along_worst_axis_1e-16_ohm_m2": 110}, "ground_state": {"method": "r²SCAN", "program": "dft", "energy_above_hull_meV_per_atom": 52, "magnetic_order": "none"}, "notes_on_the_results": {"notes": ["The plasma frequency is 5.99 eV in the ab plane and 1.80 along c, with a root mean square of 5.00. On their own k-mesh, these sums have 0.21 states per eV and atom at the Fermi level.", "The resistivity times λ is 13.9 × 10⁻¹⁶ Ω m² in the ab plane and 110 along c, with a harmonic mean of 19.6."]}, "run_times": {"this_property": ["r²SCAN single point with band energies (10 atoms, 256 k-points, bands at 50 k-points): 27 s on 4 vCPUs (AMD EPYC).", "r²SCAN single point with band energies, 8 runs (10 atoms, 256 k-points): from 7 s (bands at 115 k-points) to 55 s (bands at 1,768 k-points) on 16 vCPUs (AMD EPYC), summing to 3.4 min.", "BoltzTraP2, band interpolation and Boltzmann transport, 5 runs (10 atoms, 4 bands): from 7 s (50 irreducible k-points) to 27 s (1,768 irreducible k-points) on 4 vCPUs (AMD EPYC), summing to 62 s.", "Together these used 60 vCPU-minutes."]}}